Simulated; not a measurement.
{"material": "amorphous SiO₂/largely crystalline HfO₂ with an oxide layer of 75% Po and 25% Ra", "family": "dipole layers between amorphous silica and largely crystalline hafnia", "design": {"dopant": "Ra", "codopant": "Po", "share": 75}, "added_cations_1e14_per_cm2": {"Po": 5.44, "Ra": 1.81}, "method": "Learned potentials made this structure. NEP89 quenched the two films, and PET-MAD relaxed them, and then, with every mass set to 25 u, melted the middle of the stack at 5000 K, held it at 3200 K for 4.5 ps, cooled it to 1400 K in 9 ps and then to 100 K, and relaxed it. r²SCAN at 500 eV (PAW, Γ point, dipole correction) then relaxed it for up to 12 steps, towards 0.12 eV/Å. Atoms tagged 0 stayed where the potentials put them, and those tagged 2 moved as one body. The undoped stacks' and crystalline oxides' values were calculated beforehand in the DFT code, with the same PAW files. A threshold shift is the vacuum step of a blank, which is the same stack with a layer of HfO₂, less this stack's.", "check_against_measurements": "This method missed its check: for six elements, differences between mean shifts were 0.32 V off, where 0.25 was allowed and predicting no change gives 0.44. That supports a large change's direction, and not its size. The other quantities are unchecked. No measured shift was compared for Po. No measured shift was compared for Ra.", "limits": "There is no silicon channel, gate metal or fixed charge, and the layer was put at the interface by hand. The potentials have no explicit long-range electrostatics. PET-MAD's energies favour large dipoles more than r²SCAN's do, so it probably exaggerates differences between layers. The slab's free faces can set its gap. The melt's height is fixed by an assumed volume for each oxide, which the added thickness mostly repeats.", "note": "This is one small glass. Its step scatters from glass to glass by 0.6 to 1.2 V, depending on the layer, so only the mean of many is a prediction. A state's shares are as the DFT code divides it among the atoms, and another division would give other shares.", "zero_of_the_shifts": "The blank only adds HfO₂ to HfO₂, which should shift nothing, yet its vacuum step lies 0.26 ± 0.05 V from that of the stack with no layer, for an unknown cause. So the zero of these shifts is unsure by about that much, and those from the blank were mostly more negative than the measured ones.", "threshold_shift_of_all_cells_V": {"mean": -1.266, "standard_error": 0.074, "cells": 126, "mean_from_the_stack_with_no_layer": -0.997}, "r2SCAN": {"vacuum_step_hafnia_less_silica_eV": -1.226, "slab_gap_eV": 3.105, "highest_filled_state_shares": {"O": 0.83, "Si": 0.02, "Hf": 0.01, "Po": 0.14, "Ra": 0.01}, "lowest_empty_state_shares": {"O": 0.47, "Si": 0.03, "Hf": 0.01, "Po": 0.49, "Ra": 0.0}, "threshold_shift_V": 0.171, "largest_force_left_eV_per_angstrom": 0.068, "dopants": {"Po": {"effective_coordination_number": 4.03, "oxygen_bond_angstrom": 2.11, "share_of_its_oxygens_on_Si": 0.3, "share_of_its_oxygens_on_Hf": 0.5}, "Ra": {"effective_coordination_number": 6.95, "oxygen_bond_angstrom": 2.832, "share_of_its_oxygens_on_Si": 0.07, "share_of_its_oxygens_on_Hf": 0.87}}, "Si_O_Si_bridges": 45, "oxygens_on_one_Si": 6, "O_O_bonds": 0}, "structure_from_the_learned_potentials": {"cell_angstrom": [10.5, 10.5, 30.0], "elements": "O Si O O O Si Si Si Si O O Si O O Si O O Si O O O Si O O O O O Si Si Si O O O O O Si O Si O Si O O O Si Si O O O Si Si O O Si O Si O O O O O O Si O O Si O O O O O O Si Hf O O Hf O Hf O Hf O O Hf O Hf O O O O O Hf Hf Hf O O Hf O O O Hf O Hf O Hf O O O O Hf Hf Hf Hf O Hf O O O Hf O O O O O Hf O Hf O O O O Hf O O O O Hf O O O O O Hf O O O Po O O Po O Po O O O Po O Ra O Ra O Po O O O O Po", "tags": "0001011010000111101011011110001101000101110000011001111010000110010101112222112111222211111122212211222211112211122221122121221111122111212222111111111111111111111111", "positions_angstrom": [[9.705, 2.914, 5.387], [5.353, 4.503, 6.798], [2.316, 9.972, 5.911], [6.344, 3.542, 10.637], [0.91, 6.389, 7.727], [10.415, 6.929, 11.002], [6.672, 9.742, 10.843], [0.956, 6.766, 6.128], [2.876, 7.055, 13.17], [6.154, 0.969, 7.993], [7.594, 1.298, 5.825], [10.492, 2.656, 8.537], [0.578, 3.699, 7.442], [7.62, 8.673, 10.125], [5.104, 2.582, 11.15], [1.146, 7.187, 9.987], [2.404, 10.123, 10.27], [9.18, 1.547, 6.163], [5.323, 9.861, 9.975], [6.654, 5.392, 6.418], [1.273, 2.851, 15.104], [2.578, 9.631, 11.82], [1.204, 1.643, 8.915], [1.281, 10.278, 12.594], [4.44, 7.488, 13.454], [7.464, 0.646, 10.779], [0.134, 5.497, 11.762], [7.882, 5.614, 7.424], [3.874, 9.891, 6.448], [2.011, 6.292, 8.913], [10.173, 8.232, 11.95], [6.414, 6.218, 10.104], [5.508, 2.968, 6.281], [2.81, 5.593, 12.492], [10.183, 0.298, 5.814], [0.75, 9.684, 6.377], [4.953, 0.424, 5.745], [7.695, 7.161, 9.678], [9.308, 1.839, 7.762], [2.66, 4.482, 11.35], [10.343, 10.381, 10.407], [3.978, 3.628, 11.58], [0.666, 5.363, 5.305], [6.073, 1.426, 6.427], [3.725, 6.947, 6.61], [9.153, 5.271, 6.579], [5.13, 4.514, 8.419], [2.434, 4.992, 9.812], [10.458, 3.906, 11.388], [10.303, 4.247, 6.12], [4.221, 5.457, 6.153], [10.071, 3.498, 9.859], [1.094, 0.064, 9.364], [9.209, 0.102, 12.879], [6.333, 4.691, 9.513], [3.804, 10.355, 8.012], [1.484, 3.395, 11.7], [2.442, 7.147, 5.674], [4.506, 8.368, 6.373], [0.769, 9.697, 8.01], [0.193, 8.203, 5.911], [5.069, 8.994, 13.331], [6.322, 9.127, 12.305], [7.91, 7.113, 8.074], [4.909, 0.551, 8.962], [2.548, 4.476, 17.288], [7.689, 4.542, 8.645], [4.473, 1.808, 9.864], [3.37, 6.848, 8.207], [3.905, 10.018, 12.687], [9.04, 6.553, 10.274], [10.307, 9.867, 11.962], [0.838, 6.489, 24.256], [0.83, 2.487, 22.688], [0.838, 5.012, 22.873], [4.336, 1.235, 24.269], [0.084, 9.06, 18.8], [4.37, 7.708, 20.55], [2.588, 5.338, 24.689], [0.931, 2.871, 17.119], [5.143, 0.135, 17.279], [5.661, 9.284, 14.795], [6.085, 3.898, 23.163], [6.088, 0.087, 24.695], [0.834, 1.232, 24.268], [7.834, 10.266, 22.874], [0.797, 0.817, 17.618], [4.0, 5.968, 19.696], [7.834, 3.821, 18.997], [9.528, 6.561, 20.691], [6.138, 5.12, 19.302], [4.521, 2.35, 20.561], [7.836, 6.488, 24.259], [4.332, 7.736, 22.681], [0.836, 10.267, 22.867], [9.375, 10.499, 17.979], [2.585, 2.529, 24.643], [7.831, 2.488, 22.683], [7.801, 10.422, 16.593], [7.872, 7.762, 20.442], [6.088, 7.778, 24.636], [7.835, 1.237, 24.267], [4.337, 10.263, 22.88], [2.586, 3.897, 23.167], [4.63, 8.59, 18.819], [3.804, 0.714, 19.674], [2.498, 8.632, 20.935], [0.776, 3.482, 19.092], [6.086, 9.15, 23.164], [9.585, 9.153, 23.153], [7.915, 2.5, 20.517], [4.437, 3.665, 16.894], [9.032, 1.127, 19.547], [4.336, 6.483, 24.264], [2.58, 7.781, 24.634], [9.578, 2.533, 24.645], [7.832, 7.738, 22.674], [9.649, 5.021, 19.369], [2.778, 3.501, 20.966], [9.587, 5.343, 24.687], [4.335, 5.012, 22.874], [7.664, 9.19, 18.897], [9.586, 7.784, 24.624], [2.494, 4.701, 19.296], [4.332, 2.484, 22.684], [2.584, 9.149, 23.159], [1.918, 7.2, 14.434], [5.585, 1.77, 12.432], [7.889, 6.312, 18.841], [6.016, 9.065, 21.015], [5.861, 10.11, 19.191], [9.587, 0.089, 24.685], [6.086, 5.337, 24.687], [9.518, 9.038, 21.118], [1.095, 6.133, 19.443], [0.594, 7.928, 20.387], [2.581, 0.086, 24.688], [4.537, 3.572, 18.971], [7.835, 5.016, 22.872], [0.838, 7.738, 22.67], [6.083, 2.529, 24.638], [9.584, 3.9, 23.168], [6.138, 3.74, 21.005], [6.192, 6.589, 20.687], [9.44, 3.203, 12.386], [6.294, 0.883, 15.591], [9.664, 7.65, 15.986], [9.471, 3.757, 21.017], [8.19, 3.685, 16.294], [2.957, 0.3, 15.274], [0.178, 6.081, 15.454], [7.821, 2.307, 14.763], [2.488, 8.04, 11.928], [5.646, 5.246, 17.282], [2.982, 0.055, 17.335], [10.095, 4.756, 17.239], [1.085, 1.202, 20.469], [4.177, 3.04, 14.988], [7.073, 7.522, 16.337], [6.29, 1.27, 20.29], [7.942, 1.751, 12.499], [6.187, 2.517, 16.906], [9.463, 2.211, 16.949], [8.915, 5.112, 14.821], [2.964, 2.066, 17.377], [2.739, 1.966, 14.064]]}, "structure_after_r2SCAN": {"cell_angstrom": [10.5, 10.5, 30.0], "elements": "O Si O O O Si Si Si Si O O Si O O Si O O Si O O O Si O O O O O Si Si Si O O O O O Si O Si O Si O O O Si Si O O O Si Si O O Si O Si O O O O O O Si O O Si O O O O O O Si Hf O O Hf O Hf O Hf O O Hf O Hf O O O O O Hf Hf Hf O O Hf O O O Hf O Hf O Hf O O O O Hf Hf Hf Hf O Hf O O O Hf O O O O O Hf O Hf O O O O Hf O O O O Hf O O O O O Hf O O O Po O O Po O Po O O O Po O Ra O Ra O Po O O O O Po", "tags": "0001011010000111101011011110001101000101110000011001111010000110010101112222112111222211111122212211222211112211122221122121221111122111212222111111111111111111111111", "positions_angstrom": [[9.705, 2.914, 5.387], [5.353, 4.503, 6.798], [2.316, 9.972, 5.911], [6.297, 3.615, 10.668], [0.91, 6.389, 7.727], [10.401, 6.905, 11.005], [6.687, 9.776, 10.845], [0.956, 6.766, 6.128], [2.875, 7.108, 13.119], [6.154, 0.969, 7.993], [7.594, 1.298, 5.825], [10.492, 2.656, 8.537], [0.578, 3.699, 7.442], [7.643, 8.693, 10.156], [5.114, 2.604, 11.181], [1.149, 7.158, 10.008], [2.401, 10.178, 10.254], [9.18, 1.547, 6.163], [5.351, 9.856, 9.954], [6.654, 5.392, 6.418], [1.082, 3.104, 15.154], [2.573, 9.694, 11.803], [1.204, 1.643, 8.915], [1.262, 10.28, 12.587], [4.391, 7.637, 13.533], [7.467, 0.694, 10.823], [0.067, 5.483, 11.787], [7.882, 5.614, 7.424], [3.874, 9.891, 6.448], [2.011, 6.292, 8.913], [10.193, 8.192, 11.967], [6.409, 6.249, 10.087], [5.508, 2.968, 6.281], [2.891, 5.649, 12.412], [10.183, 0.298, 5.814], [0.75, 9.684, 6.377], [4.953, 0.424, 5.745], [7.695, 7.188, 9.674], [9.308, 1.839, 7.762], [2.637, 4.478, 11.348], [10.334, 10.351, 10.41], [3.888, 3.529, 11.627], [0.666, 5.363, 5.305], [6.073, 1.426, 6.427], [3.725, 6.947, 6.61], [9.153, 5.271, 6.579], [5.13, 4.514, 8.419], [2.418, 4.969, 9.8], [10.391, 3.904, 11.388], [10.303, 4.247, 6.12], [4.221, 5.457, 6.153], [10.072, 3.512, 9.843], [1.075, 0.067, 9.363], [9.188, -0.004, 12.898], [6.328, 4.718, 9.509], [3.804, 10.355, 8.012], [1.421, 3.434, 11.746], [2.442, 7.147, 5.674], [4.506, 8.368, 6.373], [0.769, 9.697, 8.01], [0.193, 8.203, 5.911], [5.024, 9.145, 13.339], [6.285, 9.192, 12.305], [7.91, 7.113, 8.074], [4.909, 0.551, 8.962], [2.342, 4.814, 17.313], [7.689, 4.542, 8.645], [4.514, 1.791, 9.903], [3.37, 6.848, 8.207], [3.874, 10.148, 12.666], [9.034, 6.557, 10.257], [10.303, 9.822, 11.967], [0.626, 6.766, 24.311], [0.618, 2.764, 22.743], [0.626, 5.289, 22.927], [4.124, 1.512, 24.324], [-0.095, 9.358, 18.854], [4.161, 8.004, 20.607], [2.376, 5.615, 24.744], [0.735, 3.158, 17.189], [4.975, 0.436, 17.368], [5.6, 9.583, 14.765], [5.873, 4.175, 23.217], [5.876, 0.363, 24.75], [0.622, 1.508, 24.323], [7.622, 10.542, 22.929], [0.621, 1.124, 17.709], [3.79, 6.291, 19.717], [7.617, 4.1, 19.016], [9.331, 6.841, 20.743], [5.935, 5.426, 19.321], [4.293, 2.679, 20.6], [7.624, 6.764, 24.314], [4.121, 8.012, 22.736], [0.624, 10.544, 22.922], [9.188, 10.79, 18.019], [2.373, 2.805, 24.698], [7.619, 2.765, 22.738], [7.644, 10.718, 16.606], [7.684, 8.034, 20.493], [5.876, 8.055, 24.691], [7.623, 1.513, 24.322], [4.125, 10.54, 22.935], [2.374, 4.173, 23.222], [4.388, 8.951, 18.906], [3.542, 1.061, 19.665], [2.29, 8.933, 21.001], [0.596, 3.776, 19.141], [5.874, 9.427, 23.219], [9.373, 9.429, 23.208], [7.679, 2.806, 20.552], [4.233, 3.986, 16.912], [8.76, 1.419, 19.552], [4.125, 6.76, 24.319], [2.368, 8.058, 24.689], [9.366, 2.809, 24.7], [7.62, 8.015, 22.729], [9.458, 5.296, 19.42], [2.587, 3.823, 21.015], [9.375, 5.62, 24.741], [4.123, 5.288, 22.928], [7.469, 9.452, 18.922], [9.374, 8.06, 24.679], [2.294, 5.007, 19.334], [4.121, 2.761, 22.738], [2.373, 9.426, 23.214], [1.825, 7.157, 14.311], [5.672, 1.852, 12.477], [7.699, 6.596, 18.889], [5.821, 9.354, 21.067], [5.713, 10.394, 19.265], [9.375, 0.365, 24.739], [5.874, 5.613, 24.742], [9.309, 9.32, 21.163], [0.894, 6.43, 19.501], [0.399, 8.216, 20.447], [2.369, 0.363, 24.742], [4.33, 3.883, 18.993], [7.624, 5.292, 22.926], [0.626, 8.014, 22.725], [5.871, 2.806, 24.693], [9.372, 4.177, 23.223], [5.917, 4.041, 21.042], [5.984, 6.884, 20.715], [9.298, 3.162, 12.288], [6.087, 1.16, 15.679], [9.624, 7.909, 15.972], [9.246, 4.028, 21.054], [8.009, 3.964, 16.283], [2.827, 0.581, 15.417], [0.094, 6.3, 15.533], [7.589, 2.593, 14.767], [2.549, 8.101, 11.87], [5.447, 5.559, 17.307], [2.82, 0.394, 17.538], [9.892, 5.034, 17.31], [0.83, 1.451, 20.544], [3.987, 3.293, 14.999], [6.97, 7.831, 16.38], [6.045, 1.568, 20.346], [7.922, 1.666, 12.621], [5.973, 2.842, 16.924], [9.27, 2.511, 16.941], [8.883, 5.31, 14.842], [2.776, 2.4, 17.41], [2.547, 2.168, 14.194]]}, "run_times": ["melt and quench of 2 cells with the learned potential PET-MAD, 64 runs (166 atoms): 2,063 to 6,003 s each on 4 vCPUs (AMD EPYC, Intel Xeon).", "r²SCAN relaxation, 128 runs (166 atoms): 557 to 3,109 s each on 16 vCPUs (AMD EPYC, Intel Xeon).", "HSE06 single point, 4 runs (166 atoms): 847 to 1,569 s each on 16 vCPUs (AMD EPYC, Intel Xeon)."]}